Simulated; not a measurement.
{"material": "amorphous Ge₃₃Te₆₇", "nominal_atomic_percent": {"Ge": 33.0, "Te": 67.0}, "how_its_cells_were_made": "A learned potential (a NEP) cooled 6 melts of about 100 atoms (starting temperature 1200 K) at 0.7 to 2.1 K/ps, under 0.3 GPa, and another, PET-MAD, annealed them. VASP, in r²SCAN+rVV10 without spin, then relaxed each glass's atoms and volume at 0 K. The melts were cooled under a load, which was chosen to bring six trial glasses near their measured densities. So fast a quench leaves more disorder than a real glass has, and the composition may really crystallise or unmix.", "cell": "Number 1 of 6. One cell's values scatter about the glass's.", "atoms_in_the_cell": {"Ge": 33, "Te": 67}, "structure": {"method": "A learned potential's quench, last relaxed in r²SCAN+rVV10 by our DFT code.", "cubic_cell_side_angstrom": 14.892, "positions_angstrom": {"Ge": [[12.04, 8.85, 7.91], [2.0, 5.18, 5.48], [13.77, 7.44, 4.06], [4.79, 6.05, 8.1], [8.28, 4.33, 13.68], [6.78, 13.51, 4.77], [11.65, 6.41, 1.05], [4.35, 2.1, 14.1], [7.44, 8.42, 11.39], [13.57, 11.08, 4.89], [13.68, 14.03, 1.79], [1.34, 8.67, 6.79], [6.33, 2.92, 2.43], [11.21, 1.52, 0.28], [7.95, 0.92, 0.11], [5.3, 10.31, 6.02], [3.63, 1.19, 10.37], [11.59, 8.33, 12.93], [4.19, 10.24, 9.69], [11.12, 12.66, 9.27], [3.08, 5.14, 1.52], [8.47, 0.31, 8.11], [2.65, 1.83, 3.17], [4.75, 2.53, 6.62], [4.73, 13.66, 8.36], [10.01, 0.85, 11.65], [3.94, 7.25, 12.08], [9.7, 9.68, 1.3], [0.02, 10.18, 13.02], [1.36, 14.05, 13.28], [12.1, 1.12, 6.69], [9.67, 0.95, 3.83], [12.29, 1.81, 9.05]], "Te": [[1.23, 13.69, 2.61], [13.43, 13.77, 14.09], [8.46, 6.82, 6.42], [3.21, 11.34, 7.5], [14.64, 6.39, 6.54], [14.11, 3.52, 9.79], [13.93, 8.27, 11.6], [11.56, 3.02, 13.05], [9.24, 2.8, 1.59], [7.52, 1.88, 12.56], [7.12, 1.24, 4.85], [13.1, 4.9, 14.39], [8.28, 10.93, 14.3], [0.89, 12.11, 11.5], [2.06, 6.57, 13.78], [7.06, 12.71, 7.25], [12.98, 10.94, 14.67], [4.09, 7.74, 5.54], [10.52, 2.85, 5.62], [6.29, 7.21, 2.04], [5.12, 5.27, 10.8], [4.25, 14.44, 12.43], [5.5, 11.21, 1.66], [2.85, 4.1, 7.83], [2.4, 8.51, 10.38], [11.69, 9.23, 5.31], [12.86, 14.56, 10.36], [8.78, 13.65, 10.38], [14.33, 0.38, 5.62], [9.49, 10.1, 11.75], [5.4, 12.21, 10.99], [6.45, 9.04, 9.02], [11.61, 5.21, 3.41], [5.7, 8.8, 13.29], [7.0, 4.61, 7.37], [12.94, 1.59, 2.21], [1.68, 0.34, 8.8], [12.32, 6.33, 8.66], [2.07, 2.58, 0.59], [11.01, 6.25, 11.25], [0.29, 1.66, 11.68], [4.44, 12.18, 4.04], [0.79, 9.65, 4.22], [10.58, 13.87, 6.83], [0.48, 5.47, 2.47], [8.91, 6.17, 3.79], [1.99, 9.33, 14.61], [13.38, 8.34, 1.22], [3.16, 0.19, 6.42], [4.26, 3.99, 3.83], [9.97, 14.13, 14.68], [5.71, 4.45, 14.77], [9.85, 2.6, 9.54], [7.46, 9.73, 3.05], [9.29, 7.18, 0.19], [14.3, 10.07, 8.43], [14.15, 12.57, 6.97], [0.44, 3.22, 4.22], [8.71, 12.57, 3.43], [3.72, 7.86, 2.77], [9.78, 9.8, 8.65], [5.84, 1.59, 9.06], [2.63, 3.27, 11.67], [5.6, 0.53, 1.27], [8.16, 5.83, 11.09], [2.35, 12.42, 0.41], [12.12, 12.41, 3.16]]}}, "density": {"method": "The volume that VASP's r²SCAN+rVV10 gave after the learned potential's quench.", "known_error": "It was about 4% under the measured density in 32 chalcogenide glasses and films.", "g_per_cm3": 5.5}, "thermal_conductivity": {"method": "Calculated by the harmonic theory of Allen and Feldman, in r²SCAN+rVV10 without spin, by our plane-wave PAW DFT code. That relaxed the cell's atoms again at its volume, to 0.003 eV/Å, and found its force constants by perturbation theory, at 300 eV and Γ. They were interpolated to 4×4×4 wavevectors. The long-ranged forces of the Born charges are left out in this cell, where the filled and empty levels at that k-point, which may be a defect's, lie within 0.5 eV, and the levels there are smeared by 0.05 eV. A mode's diffusivity sums its couplings to the others by the heat flux, and we gave that sum's delta function a Gaussian's standard deviation of 0.28 meV, which is four spacings of the lower half of the modes. The modes have Bose–Einstein statistics, and the structure is frozen at every temperature. Anharmonicity, the long free paths of sound waves, any electrons' heat and a film's interfaces are left out.", "known_error": "It usually reads low, and it failed its check on changes. For about 35 chalcogenide glasses and films at room temperature, it gave a median of about 0.75 of the measured value, and 0.6 to 1.15 for eight in ten. Most bulk selenides read about 0.7, as did Ge₂Sb₂Te₅, the best-measured film, while one laboratory's films and two Te-rich glasses mostly read high. It followed the changes among bulk Ge–Ga–Se glasses, but among like tellurides it did worse than assuming none. Other temperatures are unchecked, and many such glasses soften or crystallise below 600 K.", "at_300_k_w_per_m_k": 0.155, "along_x_y_and_z_at_300_k_w_per_m_k": [0.157, 0.153, 0.154], "by_temperature_w_per_m_k": {"100 K": 0.145, "150 K": 0.151, "200 K": 0.153, "250 K": 0.154, "300 K": 0.155, "400 K": 0.155, "500 K": 0.155, "600 K": 0.156}}, "notes_on_the_results": {"remarks": ["1 of the 6 melts showed Bragg peaks at first, and ended amorphous only when cooled again, faster."]}, "run_times": ["r²SCAN+rVV10 relaxation, perturbation theory and Allen–Feldman sums in our DFT code (100 atoms): 3,126 s on 16 vCPUs (AMD EPYC)."]}